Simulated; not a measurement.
{"formula": "Ir2ZrIn", "space_group": "I4/mmm", "property": "Mössbauer parameters", "of": {"nucleus": "193Ir"}, "method": {"name": "r²SCAN", "program": "dft", "known_error": "These runs use's own PAW data, which differ from the ground state's."}, "notes": ["Spin–orbit coupling is left out, which can move the gradients at and beside Ir and In. In our tests it moved some heavy elements' by next to nothing, and Bi's in Bi₂Se₃ by over half."], "values": {"sites": {"Ir": {"isomer_shift_mm_per_s": -0.14, "quadrupole_splitting_mm_per_s": 1.19, "Vzz_1e21_V_per_m2": 7.72, "asymmetry": 0, "Vzz_axis": "along c"}}}, "structure": {"cell": {"a": 4.329, "c": 7.295}, "sites": [["Ir", "4d", 0, 0.5, 0.25], ["Zr", "2a", 0, 0, 0], ["In", "2b", 0, 0, 0.5]], "relaxed_in": "r²SCAN", "starting_structure": "a calculated one from the Open Quantum Materials Database"}, "ground_state": {"method": "r²SCAN", "program": "dft", "energy_above_hull_meV_per_atom": 0, "magnetic_order": "none"}, "notes_on_the_results": {"notes": ["The parameters are for atoms at rest. Velocities are for the γ ray of 73 keV. The splitting has the sign of eQVzz, for the ground level's tabulated quadrupole moment Q of +751 mb (Stone, IAEA, INDC(NDS)-0833, 2021).", "By Löwdin's projections in the DFT code, Ir's d orbitals hold 8.10 electrons, and dxy + dx²−y² − (dxz + dyz)/2 − dz² is −0.10, with z along the axis of Vzz. These counts move charge from anions to cations, so they compare only between sites with like neighbours, and to about 0.03 electron. A positive imbalance makes Vzz more positive, but uneven p orbitals, which aren't counted, often outweigh it.", "The isomer shift is against Ir metal, from the density at the nucleus by a straight line that is fitted to the measured shifts of 7 sites. So few sites make the known error itself unsure, and five of them are complex ions, which we calculated in salts of our own choice."]}, "run_times": {"this_property": ["r²SCAN single point with electric field gradients (4 atoms, 15,552 k-points): 64 s on 4 vCPUs (Intel Xeon).", "r²SCAN single point with electric field gradients on a coarser k-mesh as a check (4 atoms, 19×19×19 k-mesh): 27 s on 4 vCPUs (Intel Xeon).", "r²SCAN single point (4 atoms, 15×15×15 k-mesh): 21 s on 4 vCPUs (AMD EPYC).", "Together these used 7.5 vCPU-minutes."]}}